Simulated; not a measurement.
{"formula": "CeCoGe2", "space_group": "Cmcm", "property": "magnetic moments under pressure", "method": {"name": "r²SCAN, from cells of slightly less and more volume with the shape and atoms relaxed, at 0 K", "program": "dft", "known_error": "In our tests of r²SCAN on three strongly magnetic metals, the net moment's fall with pressure was within 12% of the measured one in two of them, but three times too small in YFe₂, and in 29 crystals whose d ln m/d ln V was 1 or more, another meta-GGA found no magnetic order in half, and typically differed by a factor of two in the rest."}, "notes": ["The remaining notes are on the crystal's structure and ground state.", "r²SCAN leaves the 4f electron of trivalent Ce at the Fermi level, which can make an insulator a metal. A partly filled 4f shell has several states in r²SCAN, and a calculation can end in one that is up to 0.1 eV per atom above the lowest.", "r²SCAN can give a metal moments that are too large, or that the real one lacks, and can choose the wrong order."], "caution": "Some of these results are doubtful; see the notes after them.", "values": {"log_moment_slope_with_log_volume": null, "hydrostatic_bulk_modulus_GPa": null}, "structure": {"cell": {"a": 4.22, "b": 16.799, "c": 4.18}, "sites": [["Ce", "4c", 0, 0.1103, 0.25], ["Co", "4c", 0, 0.3197, 0.25], ["Ge", "4c", 0, 0.4564, 0.25], ["Ge", "4c", 0, 0.7501, 0.25]], "relaxed_in": "r²SCAN", "starting_structure": "a calculated one from the Materials Project"}, "ground_state": {"method": "r²SCAN", "program": "dft", "energy_above_hull_meV_per_atom": 0, "magnetic_order": "antiferromagnetic"}, "notes_on_the_results": {"notes": ["Under pressure the cell's shape doesn't follow smoothly, so the numbers that follow may be far off, and don't count as results. With 2% less and more volume (steps of 0.02 in ln V), and the shape and atoms relaxed, in the same magnetic order, the pressure changes by +1.81 and −1.67 GPa, which is a bulk modulus of 87.0 GPa. Each 1% of volume changes a by 0.40%, b by 0.34% and c by 0.26%. The integral of the spin density's size, which is 0.50 μB per atom, changes by −9.03% when squeezed and by +7.80% when stretched, so d ln m/d ln V is 4.21.", "Its elastic constants didn't settle whether the structure is mechanically stable, and these results are for it with its symmetry kept.", "The remaining notes are on the crystal's structure and ground state.", "In its magnetic order, a distortion strains the crystal by up to 0.3% and shifts atoms by up to 0.02 Å, which is averaged out in the structure that is given."]}, "run_times": {"this_property": ["r²SCAN relaxation in a fixed cell, with its SCF unconverged, 8 runs (16 atoms, 350 k-points, spin-polarised): 9.7 to 12 min each on 16 vCPUs (AMD EPYC), summing to 88 min.", "r²SCAN relaxation in a fixed cell, 8 runs (16 atoms, 350 k-points, spin-polarised): from 28 min (3 steps) to 2.2 h (6 steps) on 32 vCPUs, summing to 8.1 h.", "r²SCAN relaxation in a fixed cell, 3 runs (16 atoms, 350 k-points, spin-polarised): from 21 min (3 steps) to 29 min (6 steps) on 16 vCPUs (AMD EPYC), summing to 72 min.", "Together these used 301 vCPU-hours."]}}